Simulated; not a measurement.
{"formula": "YRh4Sn6", "space_group": "I-42m", "property": "orbital make-up of the electronic states", "method": {"name": "r²SCAN, with Löwdin's projections of the states", "program": "our DFT code", "known_error": "In our tests on 61 crystals, our DFT code and VASP agreed within 0.05 eV on a centre and 1 point on a share nine times in ten, but another choice of orbitals often changes a share by 10 to 60% of itself, and typically moves a centre by 0.1 eV, or by 0.3 for an early metal's d and 0.7 for a metal's p."}, "notes": ["Our DFT code projects the states on free atoms' orbitals, made orthogonal by Löwdin's method, and our own script averages over energy, so counts and shares are approximate.", "A shell's centre is the mean energy of the middle 80% of its filled states, over all its element's atoms, and its marks are the means around their 10% and 90% points. Its count includes its share of the bonds, so a formally empty shell has one too.", "Energies are from the Fermi level, and states are counted down to −12 eV, or −17 for Y 4d, Sn 5s and Sn 5p. A shell may have gaps between its marks, so its centre is a mean and needn't be a level. Weight in a distant band can pull a mark far out, and the centre too.", "Densities of states are of both spins, and are converged to about 5%, except beside narrow peaks and in dips. Those at the Fermi level are averaged over about 0.1 eV, so beside a steep edge they take in its tail.", "The rest of the states lies in shells that aren't named, such as most elements' outer s, or in no orbital, as between the atoms. Most metals' empty p shells aren't projected on, so their neighbours' counts and shares take in part of that weight.", "The d shell of Y is wide enough to take in part of the neighbours' states, so its weight in the filled states and at the Fermi level can be too high.", "These states are calculated without spin–orbit coupling, which would split Sn 5p."], "values": {"filled_shells": {"Y 4d": {"electrons_per_atom": 1.9, "centre_eV": -3.04, "lower_mark_eV": -7.6, "upper_mark_eV": -0.7}, "Rh 4d": {"electrons_per_atom": 8.5, "centre_eV": -3.13, "lower_mark_eV": -5.2, "upper_mark_eV": -1.7}, "Sn 5s": {"electrons_per_atom": 1.4, "centre_eV": -8.08, "lower_mark_eV": -10.1, "upper_mark_eV": -3.7}, "Sn 5p": {"electrons_per_atom": 2.5, "centre_eV": -3.64, "lower_mark_eV": -7.3, "upper_mark_eV": -1.2}}, "states_at_the_fermi_level_per_eV_per_atom": 0.45, "mean_states_per_eV_per_atom_in_ranges_from_the_fermi_level": {"−1.5 to 0 eV": 0.31, "−0.3 to 0 eV": 0.31, "0 to 0.3 eV": 0.53, "0 to 1.5 eV": 0.51}, "shares_at_the_fermi_level_percent": {"Rh 4d": 42, "Sn 5p": 36, "Y 4d": 14, "Sn 5s": 4, "the rest": 4}, "states_at_the_fermi_level_per_eV_per_atom_of_its_element": {"Y 4d": 0.68, "Rh 4d": 0.52, "Sn 5s": 0.035, "Sn 5p": 0.3}}, "structure": {"cell": {"a": 6.937, "c": 9.663}, "sites": [["Y", "2a", 0, 0, 0], ["Rh", "8i", 0.1861, 0.1861, 0.4228], ["Sn", "4c", 0, 0.5, 0], ["Sn", "8i", 0.1645, 0.1645, 0.7028]], "relaxed_in": "r²SCAN", "starting_structure": "a calculated one from the Open Quantum Materials Database"}, "ground_state": {"method": "r²SCAN", "program": "our DFT code", "energy_above_hull_meV_per_atom": 0, "magnetic_order": "none"}, "notes_on_the_results": {"notes": ["Within 1.5 eV of the Fermi level the density of states, per eV and atom and averaged over about 0.1 eV, is highest (0.71) at +1.05 eV. Within 1.5 eV of the Fermi level it is lowest (0.22) at −0.85 eV."]}, "run_times": {"this_property": ["Our DFT code, r²SCAN single point with density of states (11 atoms, 7×7×7 k-mesh, 14×14×14 k-mesh for the density of states): 57 s on 16 vCPUs (AMD EPYC)."]}}